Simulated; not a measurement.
{"formula": "In2AlAs3", "space_group": "I-4m2", "property": "surface energy and band edges", "of": {"face": "(1 0 0)", "termination": "In2AlAs3, with In2AlAs3 at 2.10 Å beneath it as cut"}, "method": {"name": "r²SCAN+rVV10 on a slab, with HSE06 for the band edges that are marked so", "program": "dft", "known_error": "In our tests on ten faces, ionisation energies were on average 0.4 eV off in HSE06 and 0.8 in r²SCAN, and up to 1.1 and 1.7 too low (MgO), and seven faces' affinities 0.3 and 0.4 eV off on average, and up to 0.9 and 1.2; the surface energy is untested."}, "notes": ["The cut breaks 5.3 In–As (2.61 to 2.62 Å) and 2.7 Al–As (2.48 Å) bonds per nm², for the two new faces together.", "The slab is bare and stoichiometric. A learned potential (PET-OMat) chose its cut and starting positions, from which r²SCAN+rVV10 relaxed it, with its middle held. A reconstruction may have been missed."], "caution": "The crystal's structure or ground state is in some doubt; see the notes after the results.", "structure": {"cell": {"a": 4.196, "c": 17.837}, "sites": [["In", "4e", 0, 0, 0.3374], ["Al", "2a", 0, 0, 0], ["As", "2c", 0, 0.5, 0.25], ["As", "4f", 0, 0.5, 0.5742]], "relaxed_in": "r²SCAN+rVV10", "starting_structure": "a calculated one, made by putting other elements into a structure from the Materials Project or the Crystallography Open Database and relaxing it with the learned potential PET-OMat", "slab": {"atoms": 48, "thickness_A": 16.8, "surface_cell": {"a": 4.2, "b": 17.84, "gamma": 90.0}}}, "values": {"surface_energy_J_per_m2": 0.77, "ionisation_energy_eV": 5.21, "electron_affinity_eV": 4.39, "ionisation_energy_hse06_eV": 5.35, "electron_affinity_hse06_eV": 4.22, "gap_at_face_eV": 0.83, "tensile_surface_stress_averaged_over_directions_N_per_m": 0.6, "outer_atoms_move_out_from_slab_middle_A": {"In": -0.45, "As": {"least": 0.14, "greatest": 0.34}, "Al": -0.49}}, "ground_state": {"method": "r²SCAN+rVV10", "program": "dft", "energy_above_hull_meV_per_atom": 13, "magnetic_order": "none"}, "notes_on_the_results": {"notes": ["The remaining notes are on the crystal's structure and ground state.", "At its size, the gap in r²SCAN+rVV10 is typically 20 to 40% too narrow, by our tests, and can be under half the real one."]}, "run_times": {"this_property": ["The learned potential PET-OMat, first guess at the structure, which DFT may not use (6 atoms): 8 s on 4 vCPUs (AMD EPYC).", "The learned potential PET-OMat, screening and relaxations of candidate slabs, 4 runs (at most 128 atoms): from 30 s (1 face) to 3.0 min (13 faces) on 16 vCPUs, summing to 5.3 min.", "r²SCAN+rVV10 relaxation in a fixed cell, 6 runs (cell with vacuum): from 21 s (24 atoms, 16 k-points, 4 steps) to 80 s (48 atoms, 12 k-points, 5 steps) on 16 vCPUs (AMD EPYC), summing to 4.5 min.", "r²SCAN+rVV10 single point, 15 runs: from 9 s (6 atoms, 255 k-points) to 2.4 min (36 atoms, 78 k-points, cell with vacuum) on 16 vCPUs (AMD EPYC), summing to 13 min.", "r²SCAN+rVV10 single point, 6 runs: from 22 s (6 atoms, 189 k-points) to 2.1 min (6 atoms, 1,248 k-points) on 4 vCPUs (AMD EPYC), summing to 4.5 min.", "r²SCAN+rVV10 single point with band energies, 3 runs (cell with vacuum): from 81 s (36 atoms, 25 k-points, bands at 38 k-points) to 1.9 min (48 atoms, 14 k-points, bands at 21 k-points) on 16 vCPUs (AMD EPYC), summing to 4.7 min.", "r²SCAN+rVV10 single point with band energies (6 atoms, 147 k-points, bands at 1 k-point): 8 s on 4 vCPUs (AMD EPYC).", "HSE06 single point (6 atoms, 147 k-points): 13 s on 16 vCPUs (AMD EPYC).", "HSE06 single point, 3 runs (cell with vacuum): from 41 s (24 atoms, 9 k-points) to 1.7 min (30 atoms, 6 k-points) on 16 vCPUs (AMD EPYC), summing to 3.7 min.", "Together these used 8.7 vCPU-hours.", "These runs were for 5 cuts of its faces together."]}}